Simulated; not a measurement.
{"formula": "BaSe2", "space_group": "C2/c", "property": "lattice thermal conductivity", "of": {"temperature_K": 300}, "method": {"name": "the phonons' Boltzmann equation with three-phonon, four-phonon and isotope scattering, and wave-like tunnelling between branches, on forces from r²SCAN+rVV10", "program": "The DFT code, phono3py 4.13 and FourPhonon 1.3, with our own scripts for the force constants", "known_error": "In our test of r²SCAN near 300 K on 44 crystals that are bonded in three dimensions, it lay typically 13% above single crystals' measured values and 50% above polycrystals', and one in ten was off by a factor of 2."}, "notes": ["The conductivity is a mean over directions, for the perfect lattice as it is at 0 K, whether or not that survives to this temperature.", "The force constants were fitted to the forces in 244 randomly displaced supercells, with Born charges found by perturbation theory with r²SCAN.", "The strongest bonds set the cubic forces' share, which says little of a loosely held atom.", "The carriers' medians are weighted by the heat that each mode carries, and that of the free path needn't be the product of the other two. These medians follow whichever modes still carry the heat, so more scattering can raise them.", "Branches are counted from the lowest at each wavevector.", "The phonons' mesh has 1,890 wavevectors, and a listed mode's share of the heat is that of all its equivalent wavevectors together. The modes nearest Γ also stand for the longer waves that the mesh misses, so their shares, and those of the lowest frequencies, depend on the mesh.", "Tunnelling between branches is in the conductivity, and is left out of the shares of the heat and of the medians.", "The grains' walls are taken to scatter every phonon. The values by axis within one grain have the bulk crystal's tunnelling.", "Wavevectors q are in the reciprocal axes of the conventional cell."], "caution": "The crystal's structure or ground state is in some doubt; see the notes after the results.", "structure": {"cell": {"a": 9.775, "b": 4.915, "c": 9.314, "beta": 117.87}, "sites": [["Ba", "4e", 0, 0.1279, 0.25], ["Se", "8f", 0.1567, 0.3711, 0.0271]], "relaxed_in": "r²SCAN+rVV10", "starting_structure": "a measured one from the Crystallography Open Database"}, "values": {"conductivity_W_per_m_K": 1.8, "conductivity_by_axis_W_per_m_K": {"a": 1.5, "b": 1.7, "c": 1.9}, "principal_conductivities_W_per_m_K": [1.5, 1.7, 2.2], "isotopically_pure_conductivity_W_per_m_K": 1.8, "conductivity_in_100_nm_grains_W_per_m_K": 1.4, "conductivity_by_axis_within_one_100_nm_grain_W_per_m_K": {"a": 1.2, "b": 1.3, "c": 1.5}, "frequency_below_which_heat_is_carried_in_100_nm_grains_cm-1": {"50%": 42, "90%": 93}, "percent_of_heat_by_the_lowest_three_branches_in_100_nm_grains": 68, "lattice_thermal_diffusivity_mm2_per_s": 1.5, "isochoric_heat_capacity_MJ_per_m3_K": 1.22, "heat_carriers": {"median_free_path_nm": 14, "median_speed_km_per_s": 1.6, "median_lifetime_ps": 8.0, "percent_of_heat_capacity_that_carries_half_the_heat": 2.5}, "frequency_below_which_heat_is_carried_cm-1": {"50%": 36, "90%": 84}, "percent_of_heat_by_frequency_cm-1": {"0 to 20": 24, "20 to 40": 32, "40 to 60": 23, "60 to 80": 10, "80 to 100": 5, "100 to 120": 3, "over 120": 3}, "percent_of_heat_by_branch": {"1": 23, "2": 22, "3": 29, "4": 6, "5": 5, "6": 3, "7 to 18": 11}, "modes_that_carry_the_most_heat": [{"branch": 3, "at": "q = (0, 0, 1/9)", "equivalent_wavevectors": 2, "frequency_cm-1": 15, "speed_km_per_s": 3.3, "lifetime_ps": 97, "percent_of_heat": 2.3}, {"branch": 3, "at": "q = (0, 1/15, 0)", "equivalent_wavevectors": 2, "frequency_cm-1": 14, "speed_km_per_s": 3.0, "lifetime_ps": 96, "percent_of_heat": 2.1}, {"branch": 2, "at": "q = (0, 1/15, 1/9)", "equivalent_wavevectors": 4, "frequency_cm-1": 9, "speed_km_per_s": 1.4, "lifetime_ps": 200, "percent_of_heat": 1.6}, {"branch": 3, "at": "q = (1/7, 0, 0)", "equivalent_wavevectors": 2, "frequency_cm-1": 20, "speed_km_per_s": 3.6, "lifetime_ps": 42, "percent_of_heat": 1.4}, {"branch": 3, "at": "q = (1/7, 1/15, −1/9)", "equivalent_wavevectors": 4, "frequency_cm-1": 21, "speed_km_per_s": 3.1, "lifetime_ps": 34, "percent_of_heat": 1.4}, {"branch": 3, "at": "q = (1/7, 0, −1/9)", "equivalent_wavevectors": 2, "frequency_cm-1": 18, "speed_km_per_s": 3.6, "lifetime_ps": 38, "percent_of_heat": 1.2}, {"branch": 3, "at": "q = (1/7, 1/15, 0)", "equivalent_wavevectors": 4, "frequency_cm-1": 24, "speed_km_per_s": 3.3, "lifetime_ps": 24, "percent_of_heat": 1.1}, {"branch": 3, "at": "q = (0, 1/15, 1/9)", "equivalent_wavevectors": 4, "frequency_cm-1": 22, "speed_km_per_s": 3.4, "lifetime_ps": 21, "percent_of_heat": 1.0}], "heat_capacity_weighted_anharmonic_linewidth_percent_of_frequency": 2.9, "cubic_forces_at_classical_thermal_displacements_percent_of_harmonic": 28, "four_phonon_percent_of_heat_carrying_phonons_scattering": 11, "tunnelling_percent_of_conductivity": 6}, "ground_state": {"method": "r²SCAN+rVV10", "program": "dft", "energy_above_hull_meV_per_atom": 11, "magnetic_order": "none"}, "notes_on_the_results": {"notes": ["The direction of the lowest principal value lies 15° from a.", "The conductivity would be 12% higher without four-phonon scattering, and 1% lower in the relaxation-time approximation.", "Our own correction for the longest sound waves, which phono3py's mesh samples poorly, gives 8% of the conductivity.", "Tunnelling isn't calculated again for the mean values without four-phonon scattering, with one isotope of each element and in grains, but is held at 0.11 W/(m K).", "By the fitted force constants, the lowest optical mode at Γ is 55 cm⁻¹, with 88% of its kinetic energy on Se and 12% on Ba; and the lowest mode of the waves that double the cell, at q = (0, 0, 1/2), is 25 cm⁻¹, with 53% of its kinetic energy on Ba and 47% on Se. Under 40 cm⁻¹ the fit can be off by tens of cm⁻¹, and can hide a weak instability.", "A separate calculation of its harmonic spectrum, by frozen waves, found no imaginary mode at its own wavevectors.", "The remaining notes are on the crystal's structure and ground state.", "At its size, the gap in r²SCAN+rVV10 is typically 20 to 40% too narrow, by our tests, and can be under half the real one."]}, "run_times": {"this_property": ["Drawing of randomly displaced supercells: 1 s on 4 vCPUs (Intel Xeon).", "r²SCAN+rVV10 single point, 96 runs: from 6 s (30 atoms, 6 k-points) to 21 s (30 atoms, 3×3×3 k-mesh) on 16 vCPUs, summing to 16 min.", "r²SCAN+rVV10 single point, 152 runs: from 10 s (18 atoms, 2×2×2 k-mesh) to 25 s (24 atoms, 8 k-points) on 4 vCPUs (AMD EPYC), summing to 48 min.", "r²SCAN DFPT permittivity and Born charges with their ground state (6 atoms, 120 k-points, 800-point k-mesh for the density and further k-points of its own for the field's response): 1.8 min on 16 vCPUs (AMD EPYC).", "phono3py and FourPhonon, phonon Boltzmann transport with three-phonon scattering and randomly sampled four-phonon processes, after a fit of force constants to given forces (6 atoms, 1,890 three-phonon q-points): 4.7 min on 16 vCPUs (Intel Xeon).", "Together these used 9.3 vCPU-hours."]}}